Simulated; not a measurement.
{"formula": "CsHg2VCl8", "space_group": "P-1", "property": "relaxed structure and formation energy", "method": {"name": "r²SCAN+rVV10", "program": "dft"}, "notes": ["A learned potential took the relaxation's first steps, and DFT finished it. No distortion of lower symmetry was looked for, except any that an order of spins or orbitals brings, so the crystal may be unstable against one.", "The values with spin–orbit coupling rest on a further run, with no atom moved and the spins started along c. All the others leave it out.", "The hull is built from a list of measured and predicted phases of these elements, in the same method. Most of those were relaxed by a learned potential and then loosely by DFT, which in a few left the potential's cell as it was.", "In our tests the cohesive energies of 22 transition metals missed by 0.4 eV per atom on average, and a compound carries its elements' errors in proportion.", "A label such as Cl1 counts that element's sites, in the structure's order.", "Our list of phases has no other structure of this formula, so none was compared.", "Its gap is called direct or indirect in the zone of the magnetic cell, which is twice as large as the crystal's primitive cell and folds its bands.", "Without a U, the gap in r²SCAN+rVV10 of a compound with moments on an open d shell can be several times too narrow.", "r²SCAN+rVV10 can choose the wrong magnetic order, or give one to a crystal that really has none."], "caution": "Some of these results are doubtful; see the notes after them.", "values": {"formation_energy_eV_per_atom": -1.378, "energy_above_hull_meV_per_atom": 39, "cohesive_energy_eV_per_atom": 2.85, "band_gap_eV": 1.07, "gap_is_direct": true, "least_direct_gap_eV": 1.07, "density_g_per_cm3": 4.25, "volume_Å3_per_atom": 28.29, "magnetic_order": "antiferromagnetic", "kind_of_order_is_decided_in_this_method": true, "net_moment_μB_per_formula_unit": 0.0, "formation_energy_with_spin_orbit_eV_per_atom": -1.373, "band_gap_with_spin_orbit_eV": 1.07, "dimensions_of_bonding": 3, "is_polar": false, "nearest_neighbours_Å": {"V–Cl": 2.33, "Hg–Cl": 2.44, "Cs–Cl": 3.42}, "neighbours": {"Cs": "10 Cl at 3.42 to 3.83 Å", "Hg": "6 Cl at 2.44 to 3.12 Å", "V": "6 Cl (2 at 2.33, 2 at 2.38 and 2 at 2.44 Å) [VCl₆ octahedron]", "Cl1": "1 V at 2.38 Å, 1 Hg at 2.73 Å (V–Cl–Hg 103°) and 2 Cs at 3.83 Å", "Cl2": "1 V at 2.33 Å, 1 Hg at 2.88 Å (V–Cl–Hg 88°) and 1 Cs at 3.42 Å", "Cl3": "1 V at 2.44 Å and 2 Hg at 2.48 and 3.12 Å", "Cl4": "2 Hg at 2.44 and 2.82 Å (95° apart) and 2 Cs at 3.55 and 3.65 Å"}, "shortest_distances_of_other_pairs_Å": {"Hg–V": 3.63, "Hg–Hg": 3.9}, "lowest_mixture_of_other_formulas": [{"formula": "HgCl2", "space_group": "Pnma", "share_of_atoms": 0.5, "formation_energy_eV_per_atom": -0.845, "structure_is_from": "the Materials Project"}, {"formula": "Cs3V2Cl9", "space_group": "P6_3/mmc", "share_of_atoms": 0.389, "formation_energy_eV_per_atom": -2.072, "structure_is_from": "the Materials Project"}, {"formula": "VCl3", "space_group": "C2/m", "share_of_atoms": 0.111, "formation_energy_eV_per_atom": -1.696, "structure_is_by_analogy": true}], "energy_above_that_mixture_meV_per_atom": 39}, "structure": {"cell": {"a": 6.389, "b": 6.755, "c": 8.061, "alpha": 79.4, "beta": 83.34, "gamma": 86.97}, "sites": [["Cs", "1a", 0, 0, 0], ["Hg", "2i", 0.5018, 0.5318, 0.2354], ["V", "1g", 0, 0.5, 0.5], ["Cl", "2i", 0.0736, 0.5455, 0.7735], ["Cl", "2i", 0.1825, 0.7896, 0.3773], ["Cl", "2i", 0.3246, 0.2948, 0.4769], ["Cl", "2i", 0.4724, 0.2347, 1.0358]], "relaxed_in": "r²SCAN+rVV10", "before_relaxation": {"source": "a calculated one from the Alexandria database", "space_group": "P-1", "cell": {"a": 6.67, "b": 7.286, "c": 8.297, "alpha": 89.72, "beta": 86.69, "gamma": 85.45}, "sites": [["Cs", "1a", 0, 0, 0], ["Hg", "2i", 0.4826, 0.5246, 0.2385], ["V", "1g", 0, 0.5, 0.5], ["Cl", "2i", 0.1201, 0.6077, 0.7434], ["Cl", "2i", 0.126, 0.7504, 0.3615], ["Cl", "2i", 0.3211, 0.3182, 0.4415], ["Cl", "2i", 0.4602, 0.2501, 0.9769]]}}, "notes_on_the_results": {"notes": ["The crystal's relaxation moved far from the starting structure.", "Through its 6 Cl, Hg shares edges with 2 Hg and 2 V. Through its 6 Cl, V shares edges with 4 Hg. That count leaves out Cs.", "The formation energy is relative to bcc Cs, solid Hg, bcc V and Cl₂ molecules."], "on_the_method": {"known_error": "On compounds with a large volume per atom in our tests, it missed measured formation enthalpies by 0.06 eV per atom and volumes by 1.7% on average. Its competing phases and elements may have used any of our builds. Put on one zero, their energies agreed within 0.13 meV per atom in nine of ten, but about one magnetic run in fifty ended in another state."}}, "run_times": {"relaxation_and_ground_state": ["The learned potential PET-OMat, first guess at the structure, which DFT may not use (12 atoms): 11 s on 4 vCPUs (AMD EPYC).", "r²SCAN+rVV10 single point, 20 runs: from 4 s (12 atoms, 60 k-points, light settings) to 49 s (24 atoms, 60 k-points, spin-polarised) on 16 vCPUs, summing to 6.6 min.", "r²SCAN+rVV10 relaxation, 2 runs (12 atoms, spin-polarised): 14 s (60 k-points, 2 steps) and 40 s (24 k-points, 11 steps) on 16 vCPUs (Intel Xeon).", "r²SCAN+rVV10 single point with band energies, 3 runs (24 atoms, spin-polarised): from 25 s (12 k-points, bands at 14 k-points) to 89 s (60 k-points, bands at 96 k-points) on 16 vCPUs (Intel Xeon), summing to 2.5 min.", "r²SCAN+rVV10+SOC single point with band energies (24 atoms, 12 k-points, bands at 14 k-points): 56 s on 16 vCPUs (Intel Xeon).", "Together these used 3.0 vCPU-hours."]}}